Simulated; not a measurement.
{"formula": "C10H7N5O2", "space_group": "Cc", "property": "band gap", "method": {"name": "HSE06, without phonons or spin–orbit coupling, but for the values that name the coupling", "program": "dft", "known_error": ""}, "notes": ["HSE06's band edges were sought on its k-mesh, at points where the ground state's bands lie at or near their edges, and where its own levels pointed to a narrower gap. So a place that symmetry doesn't fix is usually taken from those bands, and is only rough.", "Coordinates of k are in the reciprocal axes of the conventional cell."], "values": {"band_gap_eV": 2.38, "gap_type": "indirect, but nearly direct", "valence_top_at": "zone-boundary point k = (0, 1, 0)", "conduction_bottom_at": "near k = (0.16, 0.07, 0.17)", "least_direct_gap_eV": 2.4, "least_direct_gap_at": "Γ", "band_gap_with_spin_orbit_eV": 2.38}, "structure": {"cell": {"a": 3.623, "b": 26.749, "c": 10.02, "beta": 93.35}, "sites": [["C", "4a", 0, 0.0415, 0], ["C", "4a", 0.0489, 0.1286, 0.054], ["C", "4a", 0.0668, 0.2139, 0.6546], ["C", "4a", 0.1233, 0.0788, 0.087], ["C", "4a", 0.2385, 0.3959, 0.3457], ["C", "4a", 0.2608, 0.1676, 0.2748], ["C", "4a", 0.3083, 0.4454, 0.3812], ["C", "4a", 0.359, 0.3587, 0.4332], ["C", "4a", 0.4199, 0.2136, 0.3061], ["C", "4a", 0.4243, 0.2383, 0.1823], ["H", "4a", 0.0576, 0.0028, 0.0231], ["H", "4a", 0.0887, 0.3868, 0.2523], ["H", "4a", -0.0067, 0.1038, 0.3268], ["H", "4a", 0.202, 0.1369, 0.4547], ["H", "4a", 0.2896, 0.0688, 0.1761], ["H", "4a", 0.3049, 0.3198, 0.4101], ["H", "4a", 0.5162, 0.2273, 0.4031], ["O", "4a", 0.236, 0.4716, 0.8249], ["O", "4a", 0.4889, 0.0271, 0.6899], ["N", "4a", 0.1851, 0.175, 0.6303], ["N", "4a", 0.1704, 0.4848, 0.2925], ["N", "4a", 0.185, 0.1675, 0.138], ["N", "4a", 0.1936, 0.1284, 0.3558], ["N", "4a", 0.2803, 0.2113, 0.0799]], "relaxed_in": "r²SCAN+rVV10", "starting_structure": "a measured one from the Crystallography Open Database"}, "ground_state": {"method": "r²SCAN+rVV10", "program": "dft", "energy_above_hull_meV_per_atom": 393, "band_gap_eV": 1.56, "magnetic_order": "none"}, "notes_on_the_results": {"notes": ["Spin–orbit coupling doesn't change the gap in r²SCAN on this structure, and so is taken not to change HSE06's.", "The remaining notes are on the crystal's structure and ground state.", "Its volume ends 7% smaller than in the measured structure from which it began. The calculation leaves out thermal and zero-point expansion."]}, "run_times": {"this_property": ["HSE06 single point with band energies (48 atoms, 45 k-points, bands at 6 k-points): 67 s on 32 vCPUs (Intel Xeon).", "r²SCAN single point, 2 runs (48 atoms): 10 s (45 k-points) and 18 s (80 k-points) on 16 vCPUs (AMD EPYC).", "r²SCAN single point with band energies, 3 runs (48 atoms, 45 k-points): from 9 s (bands at 17 k-points) to 36 s (bands at 55 k-points) on 16 vCPUs, summing to 61 s.", "r²SCAN+SOC single point with band energies (48 atoms, 45 k-points, with a search for the band edges over many further k-points): 90 s on 16 vCPUs (AMD EPYC).", "Together these used 83 vCPU-minutes.", "Of these, the runs added for a study of the band edges with spin–orbit coupling (methods run: r²SCAN, r²SCAN+SOC) used 48 vCPU-minutes.", "A calculation may also rest on runs that weren't added for it."]}}